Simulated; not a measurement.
{"formula": "BaAg2SbCl8", "space_group": "P-1", "property": "plasma frequency and Fermi velocity", "method": {"name": "r²SCAN+rVV10", "program": "Our DFT code and BoltzTraP2 26.3.1", "known_error": "In our tests on 28 metals, its plasma frequencies missed the measured ones by 13% in the median and were mostly too high, most of all in the magnets Fe and FeSn, at 1.7 and 2.6 times the measured."}, "notes": ["BoltzTraP2 interpolated the bands from 866 irreducible k-points. The sums over the Fermi surface are at 300 K, without spin–orbit coupling. The plasma frequency is Drude's, unscreened. All electrons are taken to have one mean free path λ, which isn't calculated. Correlations that make electrons heavier are left out."], "caution": "The crystal's structure or ground state is in some doubt; see the notes after the results.", "structure": {"cell": {"a": 6.156, "b": 6.378, "c": 8.63, "alpha": 80.95, "beta": 86.3, "gamma": 88.63}, "sites": [["Ag", "2i", 0.4772, 0.4777, 0.2418], ["Ba", "1a", 0, 0, 0], ["Sb", "1b", 0, 0, 0.5], ["Cl", "2i", 0.1429, 0.7359, 0.7328], ["Cl", "2i", 0.1896, 0.7734, 0.3093], ["Cl", "2i", 0.3292, 0.242, 0.4895], ["Cl", "2i", 0.398, 0.2611, 0.9949]], "relaxed_in": "r²SCAN+rVV10", "starting_structure": "a calculated one from the Alexandria database"}, "values": {"plasma_frequency_eV": 1.26, "rms_fermi_velocity_1e5_m_per_s": 2.47, "resistivity_times_mean_free_path_1e-16_ohm_m2": 80.2, "lowest_plasma_frequency_eV": 0.28, "highest_plasma_frequency_eV": 1.88, "resistivity_times_mean_free_path_along_best_axis_1e-16_ohm_m2": 39.4, "resistivity_times_mean_free_path_along_worst_axis_1e-16_ohm_m2": null}, "ground_state": {"method": "r²SCAN+rVV10", "program": "our DFT code", "energy_above_hull_meV_per_atom": 100, "magnetic_order": "none"}, "repeats": [{"of": "a sum over the Fermi surface", "report": ["Where the record gives no value, any figure that this repeat has for it isn't a value either.", "Fermi surface at 300 K, on the structure that our DFT code relaxed, by BoltzTraP2 on VASP's bands in r²SCAN+rVV10 without spin–orbit coupling.", "The plasma frequency is 1.88 eV at 22° from b, 1.09 at 21° from a and 0.27 at 2° from the normal to the ab plane, with a root mean square of 1.26. The root-mean-square velocity is 2.46 × 10⁵ m/s. On its own k-mesh and at 300 K, this sum has 0.28 states per eV and atom at the Fermi level.", "With one mean free path for all electrons, the resistivity times that path is 39.4 × 10⁻¹⁶ Ω m² at 16° from b, 89.0 at 14° from a and 1200 at 2° from the normal to the ab plane, with a harmonic mean of 80.1. In a table or target, no product counts as more than 999. A larger product is only rough, and the k-mesh's noise can make it far too low.", "Each run chooses its own uniform k-mesh, which here has 1,728 points, so part of any difference from another run may be the mesh's."], "run_times": {"this_calculation": ["BoltzTraP2, band interpolation and Boltzmann transport, 3 runs (12 atoms, 3 bands): from 2 s (122 irreducible k-points) to 4 s (866 irreducible k-points) on 4 vCPUs, summing to 8 s."]}}], "notes_on_the_results": {"notes": ["The plasma frequency is 1.88 eV at 22° from b, 1.09 at 21° from a and 0.28 at 2° from the normal to the ab plane, with a root mean square of 1.26. On their own k-mesh, these sums have 0.28 states per eV and atom at the Fermi level.", "The resistivity times λ is 39.4 × 10⁻¹⁶ Ω m² at 16° from b, 89.1 at 14° from a and 1200 at 2° from the normal to the ab plane, with a harmonic mean of 80.2. A product of over 999 isn't given as a value, since it is only rough, and the k-mesh's noise can make it far too low.", "The remaining notes are on the crystal's structure and ground state.", "The ground state's Fermi level lies about 0.4 eV below a gap of about 2.6 eV, with 1 hole between them for every 12 atoms.", "In our runs, under 1% of the halogen-rich crystals that began from a measured structure were metals without moments. So the real crystal may distort, split its valences or take moments, and have a gap, though HSE06 seldom opened one in such a metal's own structure."]}, "run_times": {"this_property": ["Our DFT code, r²SCAN+rVV10 single point with band energies, 5 runs (12 atoms, 144 k-points): from 22 s (bands at 122 k-points) to 43 s (bands at 866 k-points) on 16 vCPUs (Intel Xeon), summing to 3.0 min.", "BoltzTraP2, band interpolation and Boltzmann transport, 3 runs (12 atoms, 3 bands): from 2 s (122 irreducible k-points) to 3 s (866 irreducible k-points) on 4 vCPUs (Intel Xeon), summing to 7 s.", "Together these used 48 vCPU-minutes."]}}